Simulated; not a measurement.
{"formula": "V6NiGe", "space_group": "Pm-3", "property": "optical response and colour of a metal", "method": {"name": "r²SCAN", "program": "dft", "known_error": "In our tests on 21 metals, its reflectance near 633 nm missed the measured one by 4 percentage points in the median, but by 19 to 28 in copper, TiN and AuAl₂, and in an earlier test by 38 in VN."}, "notes": ["The spectrum is that of independent particles, without local fields or spin–orbit coupling. The free electrons' damping isn't calculated, but taken as 0.1 eV. The transitions between bands are smeared by 0.1 eV, and their lifetimes, which would smooth peaks and dips, are left out.", "A reflectance is a flat surface's at normal incidence, and the colour is that of its mirror reflection in daylight. They and ε are means over polarisations. The film is free-standing and has that mean ε, and the sunlight is AM1.5G. The sphere is far smaller than the wavelength, and a value for a range is a mean over photon energy.", "These are the figures of the magnetic order that is given, and can change much with that order. The plasma energy and colour can be far off if the moments are false.", "The lowest plasmon is taken as the first energy at which ε₁ rises through zero with an ε₂ under 2, or under 5 if that zero is sharp. The strongest peak of energy loss can lie far higher. Over 8 eV ε₁ often grazes zero, so the plasmon can be many eV wide, and another zero could have counted. Its energy hasn't been tested against measurement."], "caution": "The crystal's structure or ground state is in some doubt; see the notes after the results.", "values": {"unscreened_plasma_energy_of_free_electrons_eV": 3.24, "lowest_plasmon_eV": 19.9, "interband_onset_eV": null, "reflectance_percent": {"450 nm": 59, "550 nm": 65, "633 nm": 68, "650 nm": 68}, "permittivity_at_633_nm": {"ε1": -11, "ε2": 33}, "interband_ε2": {"0.5 eV": 84, "0.75 eV": 69, "1 eV": 61, "1.25 eV": 60, "1.5 eV": 54, "2 eV": 31, "3 eV": 18, "5 eV": 10}, "plasmonic_quality_−ε1/ε2_at_633_nm": 0.35, "colour_CIELAB": {"L*": 85, "a*": 0, "b*": 5, "C*": 5}, "sunlight_absorbed_by_an_opaque_piece_percent": 33, "daylight_through_a_10_nm_film_percent": 15, "absorption_of_a_small_sphere_in_water_um2_per_um3": {"400 to 700 nm": 12, "700 to 1350 nm": 2.6}, "mean_interband_ε2_from_800_to_2500_nm": 64}, "structure": {"cell": {"a": 4.692}, "sites": [["V", "6f", 0.2443, 0, 0.5], ["Ni", "1a", 0, 0, 0], ["Ge", "1b", 0.5, 0.5, 0.5]], "relaxed_in": "r²SCAN", "starting_structure": "a calculated one from the Open Quantum Materials Database"}, "ground_state": {"method": "r²SCAN", "program": "dft", "energy_above_hull_meV_per_atom": 32, "magnetic_order": "ferromagnetic"}, "notes_on_the_results": {"notes": ["The mean ε₁ first rises through zero at 0.52 eV, but with an ε₂ of 89 that is too damped to count as a plasmon. The lowest zero that is sharp, or has little loss, is the plasmon at 19.90 eV.", "Up to 8 eV, the mean ε₂ of the transitions between bands has a local peak of 6.2 at 7.4 eV. It is already over 1 at 0.3 eV, the lowest energy that is looked at, so no onset is given. A clear window, in which it stays under 1 just above the plasmon, is looked for only where the plasmon lies under 5 eV.", "The absorption of a small sphere of it in water has no strong, clear peak between 0.5 and 5 eV, but rises to 51 μm² per μm³ by 5 eV. The sphere's plasmon needs ε₁ near −3.5 and a small ε₂.", "The remaining notes are on the crystal's structure and ground state.", "DFT often gives a metal weak moments that the real one lacks, so this one's may not be real."]}, "run_times": {"this_property": ["r²SCAN single point with independent-particle optics (8 atoms, 864 k-points, 69 empty bands, k·p interpolation between the k-points, spin-polarised): 14 min on 4 vCPUs (AMD EPYC)."]}}